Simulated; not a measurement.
{"formula": "NbWMn4", "space_group": "F-43m", "property": "relaxed structure and formation energy", "method": {"name": "r²SCAN", "program": "dft", "known_error": "On magnetic metals in our tests, it missed measured formation enthalpies by 0.08 eV per atom and volumes by 2% on average. Its competing phases and elements may have used any of our builds. Put on one zero, their energies agreed within 0.13 meV per atom in nine of ten, but about one magnetic run in fifty ended in another state."}, "notes": ["A learned potential took the relaxation's first steps, and DFT finished it. No distortion of lower symmetry was looked for, except any that an order of spins or orbitals brings, so the crystal may be unstable against one.", "The values with spin–orbit coupling rest on a further run, with no atom moved and the spins started along c. All the others leave it out.", "The hull is built from a list of measured and predicted phases of these elements, in the same method. Most of those were relaxed by a learned potential and then loosely by DFT, which in a few left the potential's cell as it was.", "In our tests the cohesive energies of 22 transition metals missed by 0.4 eV per atom on average, and a compound carries its elements' errors in proportion.", "The states at the Fermi level are averaged over about 0.1 eV.", "The formation energy is relative to bcc Nb, bcc W and antiferromagnetic δ-Mn (lower in r²SCAN than its usual form).", "r²SCAN can give a metal moments that are too large, or that the real one lacks, and can choose the wrong order."], "caution": "Some of these results are doubtful; see the notes after them.", "values": {"formation_energy_eV_per_atom": 0.078, "energy_above_hull_meV_per_atom": 104, "cohesive_energy_eV_per_atom": 4.47, "band_gap_eV": 0.0, "states_at_fermi_level_per_eV_per_atom": 1.18, "unenhanced_sommerfeld_coefficient_mJ_per_K2_per_mol_of_atoms": 2.79, "density_g_per_cm3": 9.77, "volume_Å3_per_atom": 14.06, "magnetic_order": "antiferromagnetic", "kind_of_order_is_decided_in_this_method": true, "net_moment_μB_per_formula_unit": 0.0, "formation_energy_with_spin_orbit_eV_per_atom": 0.082, "band_gap_with_spin_orbit_eV": 0.0, "states_at_fermi_level_with_spin_orbit_per_eV_per_atom": 1.17, "dimensions_of_bonding": 3, "is_polar": false, "nearest_neighbours_Å": {"Mn–Mn": 2.46, "Nb–Mn": 2.89, "W–Mn": 2.89}, "neighbours": {"Nb": "12 Mn at 2.89 Å and 4 W at 3.01 Å", "W": "12 Mn at 2.89 Å and 4 Nb at 3.01 Å", "Mn": "6 Mn at 2.46 Å, 3 W at 2.89 Å and 3 Nb at 2.89 Å [icosahedron]"}, "lowest_mixture_of_other_formulas": [{"formula": "Mn", "share_of_atoms": 0.444}, {"formula": "NbMn2", "space_group": "Ama2", "share_of_atoms": 0.333, "formation_energy_eV_per_atom": -0.037}, {"formula": "NbW3", "space_group": "Fm-3m", "share_of_atoms": 0.222, "formation_energy_eV_per_atom": -0.062, "structure_is_by_analogy": true}], "energy_above_that_mixture_meV_per_atom": 104}, "structure": {"cell": {"a": 6.963}, "sites": [["Nb", "4a", 0, 0, 0], ["W", "4c", 0.25, 0.25, 0.25], ["Mn", "16e", 0.6249, 0.6249, 0.6249]], "relaxed_in": "r²SCAN", "before_relaxation": {"source": "a calculated one from the Alexandria database", "space_group": "F-43m", "cell": {"a": 6.751}, "sites": [["Nb", "4a", 0, 0, 0], ["W", "4c", 0.25, 0.25, 0.25], ["Mn", "16e", 0.6254, 0.6254, 0.6254]]}}, "notes_on_the_results": {"notes": ["Another structure of this formula, one built by analogy with a form of TaWFe₄, in space group P-3m1, lies 46 meV per atom below the crystal. That structure has a formation energy of 0.032 eV per atom and 14.0 Å³ per atom, and is listed with 12 atoms in its primitive cell. On its own mesh of k-points, that structure's gap is zero in r²SCAN.", "In its magnetic order, a distortion strains the crystal by up to 0.6% and shifts atoms by up to 0.05 Å, which is averaged out in the structure that is given."]}, "run_times": {"relaxation_and_ground_state": ["The learned potential PET-OMat, first guess at the structure, which DFT may not use (6 atoms): 7 s on 4 vCPUs (AMD EPYC).", "r²SCAN single point, 4 runs (6 atoms, spin-polarised): from 13 s (5×5×5 k-mesh) to 30 s (8×8×8 k-mesh, light settings) on 4 vCPUs, summing to 77 s.", "r²SCAN relaxation, 2 runs (6 atoms, spin-polarised): 13 s (8×8×8 k-mesh, 5 steps) and 13 s (432 k-points, 6 steps) on 4 vCPUs (AMD EPYC).", "r²SCAN relaxation, 7 runs (spin-polarised): from 13 s (6 atoms, 8×8×8 k-mesh, 6 steps) to 32 s (12 atoms, 256 k-points, 7 steps) on 16 vCPUs (AMD EPYC), summing to 2.8 min.", "r²SCAN single point, 20 runs: from 6 s (6 atoms, 8×8×8 k-mesh, light settings) to 38 s (6 atoms, 10×10×10 k-mesh, spin-polarised) on 4 vCPUs, summing to 7.0 min.", "r²SCAN single point, 6 runs (12 atoms, spin-polarised): from 11 s (256 k-points, light settings) to 22 s (500 k-points) on 16 vCPUs (AMD EPYC), summing to 90 s.", "r²SCAN single point with band energies (12 atoms, 500 k-points, bands at 215 k-points, spin-polarised): 64 s on 16 vCPUs (AMD EPYC).", "r²SCAN single point with density of states (12 atoms, 108 k-points, 864-point k-mesh for the density of states, spin-polarised): 27 s on 16 vCPUs (AMD EPYC).", "r²SCAN+SOC single point with density of states (12 atoms, 108 k-points, 864-point k-mesh for the density of states): 55 s on 16 vCPUs (AMD EPYC).", "Together these used 2.4 vCPU-hours."]}}